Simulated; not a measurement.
{"formula": "CsRhMo2O8", "space_group": "P-3m1", "property": "relaxed structure and formation energy", "method": {"name": "r²SCAN", "program": "dft", "known_error": "On oxides and halides in our tests, it missed measured formation enthalpies by 0.07 eV per atom and volumes by 1% on average. Its competing phases and elements may have used any of our builds. Put on one zero, their energies agreed within 0.13 meV per atom in nine of ten, but about one magnetic run in fifty ended in another state."}, "notes": ["The hull is built from a list of measured and predicted phases of these elements, in the same method. Most of those were relaxed by a learned potential and then loosely by DFT, which in a few left the potential's cell as it was.", "In our tests the cohesive energies of 22 transition metals missed by 0.4 eV per atom on average, and a compound carries its elements' errors in proportion.", "A label such as O1 counts that element's sites, in the structure's order.", "The formation energy is relative to bcc Cs, fcc Rh, bcc Mo and O₂ molecules.", "In our tests on compounds of Rh, Ir, Pd, Pt or Au with oxygen or a halogen, the gap in r²SCAN was typically 30 to 50% narrower than HSE06's, which may itself be too wide."], "structure": {"cell": {"a": 5.721, "c": 8.01}, "sites": [["Cs", "1a", 0, 0, 0], ["Rh", "1b", 0, 0, 0.5], ["Mo", "2d", "1/3", "2/3", 0.2885], ["O", "2d", "1/3", "2/3", 0.0732], ["O", "6i", 0.162, 0.838, 0.3547]], "relaxed_in": "r²SCAN", "before_relaxation": {"source": "a calculated one from the Open Quantum Materials Database", "space_group": "P-3m1", "cell": {"a": 5.721, "c": 7.727}, "sites": [["Cs", "1a", 0, 0, 0], ["Rh", "1b", 0, 0, 0.5], ["Mo", "2d", "1/3", "2/3", 0.2766], ["O", "2d", "1/3", "2/3", 0.0502], ["O", "6i", 0.161, 0.839, 0.3471]]}}, "values": {"formation_energy_eV_per_atom": -1.92, "energy_above_hull_meV_per_atom": 11, "cohesive_energy_eV_per_atom": 5.26, "band_gap_eV": 2.08, "gap_is_direct": false, "least_direct_gap_eV": 2.22, "density_g_per_cm3": 4.06, "volume_Å3_per_atom": 18.92, "magnetic_order": "none", "dimensions_of_bonding": 3, "is_polar": false, "nearest_neighbours_Å": {"Mo–O": 1.72, "Rh–O": 1.98, "Cs–O": 3.26}, "neighbours": {"Cs": "12 O (6 at 3.26 and 6 at 3.35 Å)", "Rh": "6 O at 1.98 Å [RhO₆ octahedron]", "Mo": "4 O (1 at 1.72 and 3 at 1.78 Å) [MoO₄ tetrahedron]", "O1": "1 Mo at 1.72 Å and 3 Cs at 3.35 Å", "O2": "1 Mo at 1.78 Å, 1 Rh at 1.98 Å (Mo–O–Rh 161°) and 1 Cs at 3.26 Å"}, "shortest_distances_of_other_pairs_Å": {"Rh–Mo": 3.71}, "lowest_mixture_of_other_formulas": [{"formula": "Cs2Mo3O10", "space_group": "C2/c", "share_of_atoms": 0.625, "formation_energy_eV_per_atom": -2.223, "structure_is_from": "the Materials Project"}, {"formula": "Rh2MoO6", "space_group": "P4_2/mnm", "share_of_atoms": 0.375, "formation_energy_eV_per_atom": -1.43, "structure_is_from": "the Materials Project"}], "energy_above_that_mixture_meV_per_atom": 6}, "notes_on_the_results": {"notes": ["DFT reaches this structure both by itself and after a learned potential has taken the relaxation's first steps. No distortion of lower symmetry was looked for, except any that an order of spins or orbitals brings, so the crystal may be unstable against one.", "Through its 6 O, Rh shares corners with 6 Mo. Through its 4 O, Mo shares corners with 3 Rh. That count leaves out Cs.", "The crystal lies 11 meV per atom above another structure of this formula, one built by analogy with a form of CsMnMo₂O₈, in space group C2/m. That structure has a formation energy of −1.930 eV per atom and 18.6 Å³ per atom, and is listed with 12 atoms in its primitive cell. On its own mesh of k-points, that structure's gap is 1.7 eV in r²SCAN.", "No moments survive from a start with parallel spins.", "The band gap is indirect, from L to a point near k = (0.17, 0.17, 0.49). The least direct gap lies at L. Here k is in the reciprocal axes of the conventional cell."]}, "run_times": {"relaxation_and_ground_state": ["The learned potential PET-MAD, first guess at the structure, which DFT may not use (12 atoms): 12 s on 4 vCPUs (Intel Xeon).", "r²SCAN single point, 3 runs (12 atoms): from 14 s (48 k-points, spin-polarised) to 18 s (240 k-points) on 4 vCPUs (Intel Xeon), summing to 46 s.", "r²SCAN relaxation, 2 runs (12 atoms, 5 steps): 14 s (48 k-points) and 15 s (36 k-points) on 4 vCPUs (Intel Xeon).", "r²SCAN single point with band energies, 3 runs (12 atoms, 48 k-points): from 16 s (bands at 21 k-points) to 27 s (bands at 64 k-points) on 4 vCPUs (Intel Xeon), summing to 64 s.", "Together these used 10 vCPU-minutes."]}}